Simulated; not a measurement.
{"formula": "SrAu2Ga2", "space_group": "I4/mmm", "property": "relaxed structure and formation energy", "method": {"name": "r²SCAN", "program": "our DFT code", "known_error": "On alloys and other crystals with few anions or none in our tests, it missed measured formation enthalpies by 0.05 eV per atom and volumes by 1.5% on average. Its competing phases and elements may have used any of our builds. Put on one zero, their energies agreed within 0.13 meV per atom in nine of ten, but about one magnetic run in fifty ended in another state."}, "notes": ["A learned potential took the relaxation's first steps, and DFT finished it. No distortion of lower symmetry was looked for, except any that an order of spins or orbitals brings, so the crystal may be unstable against one.", "The values with spin–orbit coupling rest on a further run, with no atom moved. All the others leave it out. In our tests on six compounds, our DFT code and VASP differed by 0.01 eV per atom on average in the coupling's effect on the formation energy.", "The hull is built from a list of measured and predicted phases of these elements, in the same method. Most of those were relaxed by a learned potential and then loosely by DFT, which in a few left the potential's cell as it was.", "In our tests the cohesive energies of 22 transition metals missed by 0.4 eV per atom on average, and a compound carries its elements' errors in proportion.", "The states at the Fermi level are averaged over about 0.1 eV.", "The formation energy is relative to fcc Sr (ferromagnetic in r²SCAN, unlike the real metal; the moments lower that metal by about 8 meV per Sr atom), fcc Au and α-Ga."], "structure": {"cell": {"a": 4.584, "c": 10.256}, "sites": [["Sr", "2a", 0, 0, 0], ["Au", "4d", 0, 0.5, 0.25], ["Ga", "4e", 0, 0, 0.374]], "relaxed_in": "r²SCAN", "before_relaxation": {"source": "a calculated one from the Open Quantum Materials Database", "space_group": "I4/mmm", "cell": {"a": 4.653, "c": 10.293}, "sites": [["Sr", "2a", 0, 0, 0], ["Au", "4d", 0, 0.5, 0.25], ["Ga", "4e", 0, 0, 0.3736]]}}, "values": {"formation_energy_eV_per_atom": -0.609, "energy_above_hull_meV_per_atom": 31, "cohesive_energy_eV_per_atom": 3.47, "band_gap_eV": 0.0, "states_at_fermi_level_per_eV_per_atom": 0.47, "unenhanced_sommerfeld_coefficient_mJ_per_K2_per_mol_of_atoms": 1.1, "density_g_per_cm3": 9.57, "volume_Å3_per_atom": 21.55, "magnetic_order": "none", "formation_energy_with_spin_orbit_eV_per_atom": -0.619, "band_gap_with_spin_orbit_eV": 0.0, "states_at_fermi_level_with_spin_orbit_per_eV_per_atom": 0.46, "dimensions_of_bonding": 3, "is_polar": false, "nearest_neighbours_Å": {"Ga–Ga": 2.58, "Au–Ga": 2.62, "Sr–Au": 3.44}, "neighbours": {"Sr": "8 Au at 3.44 Å and 8 Ga at 3.49 Å", "Au": "4 Ga at 2.62 Å, 4 Au at 3.24 Å and 4 Sr at 3.44 Å", "Ga": "1 Ga at 2.58 Å, 4 Au at 2.62 Å and 4 Sr at 3.49 Å"}, "lowest_mixture_of_other_formulas": [{"formula": "Sr2Au3Ga5", "space_group": "Ibam", "share_of_atoms": 0.5, "formation_energy_eV_per_atom": -0.615, "structure_is_from": "Alexandria"}, {"formula": "Sr2Au5Ga3", "space_group": "Ibam", "share_of_atoms": 0.5, "formation_energy_eV_per_atom": -0.625, "structure_is_from": "Alexandria"}], "energy_above_that_mixture_meV_per_atom": 11}, "notes_on_the_results": {"notes": ["The crystal lies 31 meV per atom above another structure of this formula, one from the Materials Project in space group P4/nmm. That structure has a formation energy of −0.640 eV per atom and 21.4 Å³ per atom, and is listed with 10 atoms in its primitive cell. On its own mesh of k-points, that structure's gap is zero in r²SCAN. The Materials Project or the COD lists a sample in that space group.", "No lower state came from starting with parallel spins. The first, coarse run had moments, which died in the relaxation."]}, "run_times": {"relaxation_and_ground_state": ["The learned potential PET-MAD, first guess at the structure, which DFT may not use (5 atoms): 12 s on 4 vCPUs (AMD EPYC).", "Our DFT code, r²SCAN single point, 5 runs (5 atoms): from 4 s (288 k-points, spin-polarised, light settings) to 13 s (864 k-points) on 4 vCPUs, summing to 35 s.", "Our DFT code, r²SCAN relaxation (5 atoms, 400 k-points, spin-polarised, 5 steps): 17 s on 4 vCPUs (Intel Xeon).", "Our DFT code, r²SCAN single point with band energies (5 atoms, 400 k-points, bands at 199 k-points): 13 s on 4 vCPUs (AMD EPYC).", "Our DFT code, r²SCAN single point with density of states (5 atoms, 243 k-points, 1,944-point k-mesh for the density of states): 11 s on 4 vCPUs (AMD EPYC).", "Our DFT code, r²SCAN+SOC single point with density of states (5 atoms, 243 k-points, 1,944-point k-mesh for the density of states): 24 s on 16 vCPUs (Intel Xeon).", "Together these used 12 vCPU-minutes."]}}